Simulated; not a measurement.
{"formula": "Na4Np3TiS8", "space_group": "R-3m", "property": "magnetic ground state among collinear orders", "method": {"name": "r²SCAN", "program": "dft", "known_error": "On compounds of Ce, Yb and the actinides in our tests, it told rightly whether a magnet has a net moment or is an antiferromagnet in 29 of 41, and gave moments to 30 of 43 that have no magnetic order."}, "notes": ["The moments are spins alone, and a site's is that within a sphere whose radius is about 0.4 of its atom's shortest bond.", "A label such as S1 counts that element's sites, in the structure's order.", "The values with spin–orbit coupling rest on a further run, with no atom moved and the spins started along c. All the others leave it out. A small change in an actinide's spin doesn't show that the coupling matters little.", "The polarisation is averaged over about 0.1 eV.", "A partly filled 5f shell has several states in r²SCAN, and a calculation can end in one that is up to 0.1 eV per atom above the lowest, with another gap and another ranking of the magnetic orders.", "The moments on neptunium are the spins alone, without the orbital moment, which opposes the spin and is usually as large or larger. The real moments on neptunium, and their order, may be quite different, or they may vanish.", "r²SCAN can give a metal moments that are too large, or that the real one lacks, and can choose the wrong order."], "caution": "Some of these results are doubtful; see the notes after them.", "values": {"magnetic_order": "ferromagnetic", "kind_of_order_is_decided_in_this_method": false, "net_moment_μB_per_formula_unit": 13.0, "magnetisation_T": 0.42, "site_moments_μB": {"Np": 3.59, "Ti": 1.0, "S1": -0.04, "S2": -0.03}, "spin_polarisation_at_fermi_level_percent": 100, "whole_band_gap_of_the_insulating_spin_eV": 2.91, "with_spin_orbit": {"sizes_of_spin_moments_μB": {"Np": 3.41, "Ti": 1.08}, "net_spin_moment_μB_per_formula_unit": 12.62}, "without_it_on_the_same_k_points": {"sizes_of_spin_moments_μB": {"Np": 3.59, "Ti": 0.99}, "net_spin_moment_μB_per_formula_unit": 13.0}, "list_of_orders_from_another_structure_or_filling": [{"order": "parallel spins", "energy_meV_per_magnetic_atom": 0}, {"order": "spins opposed in none of the Np–Np pairs at 3.97 Å, none of the Np–Ti pairs at 3.97 Å and all of the Np–Np pairs at 7.02 Å", "energy_meV_per_magnetic_atom": 0.0}, {"order": "spins opposed in 1/3 of the Np–Np pairs at 3.97 Å, 1/3 of the Np–Ti pairs at 3.97 Å and 2/3 of the Np–Np pairs at 7.02 Å", "energy_meV_per_magnetic_atom": 1.7}, {"order": "Np opposed to Ti (spins opposed in none of the Np–Np pairs at 3.97 Å, all of the Np–Ti pairs at 3.97 Å and none of the Np–Np pairs at 7.02 Å)", "energy_meV_per_magnetic_atom": 40}]}, "structure": {"cell": {"a": 7.958, "c": 19.866}, "sites": [["Na", "3a", 0, 0, 0], ["Na", "9e", 0.5, 0, 0], ["Np", "9d", 0.5, 0, 0.5], ["Ti", "3b", 0, 0, 0.5], ["S", "6c", 0, 0, 0.2456], ["S", "18h", 0.1566, 0.8434, 0.5747]], "relaxed_in": "r²SCAN", "starting_structure": "a calculated one from the Alexandria database"}, "ground_state": {"method": "r²SCAN", "program": "dft", "energy_above_hull_meV_per_atom": 30}, "notes_on_the_results": {"notes": ["By their coarse meshes of k-points, the list's energies can be several meV off.", "The runs in the list of orders had another structure, spin state or filling of the orbitals than the ground state, so their energies don't measure the coupling of its spins.", "The magnetic order is undecided, since an order that lay near or below parallel spins in rougher runs has no final run on this structure. The values are for the lowest that has one.", "This is the lowest state found from ten collinear starts. The list's distances and energies, per Np or Ti atom, are from rougher runs with fewer k-points, on the structure to which parallel spins first relaxed. With the two compared states relaxed and with the full k-points, the best other state (spins opposed in 2/3 of the Np–Np pairs at 3.97 Å, 1/3 of Np–Ti at 3.97 Å and 2/3 of Np–Np at 7.02 Å) lies 21 meV per Np or Ti atom higher. The list leaves out further states, from +2.7 up.", "Parallel spins gain 22 meV per Np or Ti atom by a distortion that changes the crystal's symmetry, to which an opposed order led. Much of that gain may come from another filling of the f orbitals, and not from the atoms' moves.", "A distortion to a lower symmetry strains the crystal by up to 0.3% and shifts atoms by up to 0.05 Å, which is averaged out in the structure that is given. Before that averaging, Ti has 6 S (2 at 2.57 and 4 at 2.65 Å).", "Another order, which lay level with parallel spins in the rougher runs, has no final run on this state's structure. So their lead may be smaller.", "It is a half-metal, with its gap in the minority spin. r²SCAN puts the filled 5f levels of neptunium too high and the empty ones too low, which can close a gap, and then makes its magnetic order and spin polarisation unreliable.", "The ground state's bands, in r²SCAN, touch or overlap only slightly, and that functional can close a real gap.", "Spin–orbit coupling takes the ground state's density of states at the Fermi level from 0.05 to 0.18 per eV per atom."]}}